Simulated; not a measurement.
{"fragment": "AlI3", "formula": "AlI3", "face": "Al₃Ta(110)", "about": "Part of a network of reactions for the thermal atomic layer deposition of Al3Ta on itself. The slab was cut from the crystal at rev-vdW-DF2's lattice (a = 3.846, c = 8.550 Å), and is 8.1 Å thick, with its lowest 57% of atoms held and Al outermost. In rev-vdW-DF2 it had the lowest surface energy of 23 endings of 9 low-index faces that aren't polar, each in its smallest cell, at chemical potentials midway between those of the film's equilibria with its two neighbouring solids. In rev-vdW-DF2's tests of this slab with Cl, CO and an adatom, a finer k-mesh than the energies' moved an energy of adsorption by up to 0.01 eV (0.7%), a wider cell (where the site was the same) by 0.01 eV (0.6%), and more held layers by 0.04 eV (2.3%), where the percentages are of those energies' mean size.", "method": "Plane-wave PAW DFT. rev-vdW-DF2 made the structures and vibrations, from starts that learned potentials proposed, and r²SCAN+rVV10, optB88-vdW and RPBE are single points on those structures. optB88-vdW is close kin to rev-vdW-DF2, so their agreement shows little, and RPBE has no dispersion, so it binds large fragments too weakly. A star marks what is adsorbed. Each fragment is alone in its cell on a clean face, where a film that grows is crowded and rough. Energies are electronic, with no zero-point energy unless they say so. The slab is Al66Ta18, with its lowest 48 atoms held, in a cell of 1.40 nm² by 25 Å, with a dipole correction. Its k-mesh is 2×2 shifted for structures and 3×3 for energies, which are extrapolated from a Gaussian smearing of 0.2 eV. Each energy had a search for lower electronic states. rev-vdW-DF2's also tested for a magnet, and the other methods have spin only where it found one. Free molecules and solids were relaxed in rev-vdW-DF2 too, in cells and meshes of their own, and each method has one cutoff for them and the slab. Atoms count as bonded within 1.22 times the sum of their covalent radii plus 0.1 Å, and hollows of different stacking aren't told apart. Wavenumbers are with the slab held still, so by the reduced mass the stretch of a bond to one of its atoms is too low, by up to about half where that atom is much the lighter.", "search": "The learned potential PET-MAD relaxed 112 starts, which were made by bringing the free molecule down onto the face, and as that could put its centre on the slab, 48 more that were docked. It then tried 64 changes to the lowest. Another learned potential relaxed 144 more starts. DFT relaxed 2 of the proposed structures.", "known_errors": ["Against 9 binding energies of H, O and small molecules on Ru, Rh and Ir, derived from measurements, the mean absolute error was 0.33 eV (29% of the mean size) in rev-vdW-DF2, 0.49 (43%) in r²SCAN+rVV10, 0.33 (29%) in optB88-vdW and 0.29 (25%) in RPBE. In rev-vdW-DF2, all of them were too strong. RPBE's error is mostly that of NH₃ and two alkanes, which it binds too weakly or not at all. In rev-vdW-DF2, 7 differences between them of over 0.2 eV (0.61 on average) were 25% off, and 100% had the right sign. So rev-vdW-DF2 missed our pass mark (0.2 eV and 25%, with differences under 50% off and 85% right in sign). Trends between faces are barely tested. No measured case had a halogen, a precursor or a large ligand, or was on Mo or a compound.", "In all 26 whole reactions that were checked against tabulated enthalpies (of metal halides, carbonyls and RuO₄), all four methods put the way from the gaseous precursor to the film too far uphill, by a mean 1.6 to 1.9 eV a molecule (47% to 57% of the mean size). Their spread doesn't show this error, and how it's shared among the steps is unknown.", "A random 75 early fragments were searched again, about three times as hard and from another seed. In rev-vdW-DF2 that found a state over 0.1 eV lower (3% of a mean formation energy) in 6 of them, by at most 0.8 eV. The larger ones among them had had about 50 to 65 starts on PET-MAD, where later ones have 112."], "adsorption_energy_eV": {"reaction": "AlI3(g) → AlI3*", "rev-vdW-DF2": -2.66, "r²SCAN+rVV10": -2.75, "optB88-vdW": -2.6, "RPBE": -1.57, "range": "1.18 eV, 49% of their mean size (0.15 eV without RPBE)", "signs": "agree"}, "formation_energy_eV": {"reaction": "Al(solid) + 3 HI(g) → AlI3* + 1.5 H2(g)", "rev-vdW-DF2": -5.38, "r²SCAN+rVV10": -5.58, "optB88-vdW": -5.55, "RPBE": -4.25, "range": "1.33 eV, 26% of their mean size (0.20 eV without RPBE)", "signs": "agree"}, "desorption": {"about": "Whole, by detailed balance with an ideal gas, assuming that every collision sticks with no barrier, on 15 sites a nm². It may react sooner. The adsorbate's atoms vibrate harmonically on a rigid slab, with imaginary modes and those under 50 cm⁻¹ raised to that, which understates the entropy of what is loosely bound.", "°C": [200, 300, 400], "rev-vdW-DF2_zero_point_change_on_adsorbing_eV": 0.01, "free_energy_of_adsorption_at_10_Pa_eV": {"rev-vdW-DF2": [-1.32, -1.05, -0.79], "r²SCAN+rVV10": [-1.4, -1.13, -0.87], "optB88-vdW": [-1.26, -0.99, -0.73], "RPBE": [-0.23, 0.04, 0.3]}, "log10_rate_constant_per_s": {"rev-vdW-DF2": [-10.4, -5.7, -2.4], "r²SCAN+rVV10": [-11.3, -6.4, -3.0], "optB88-vdW": [-9.8, -5.1, -1.9], "RPBE": [1.2, 3.9, 5.8], "range": [12.5, 10.3, 8.8], "range_without_RPBE": [1.5, 1.3, 1.1]}}, "in_rev-vdW-DF2": {"bonded": "Al to 4 Al and 1 Ta; I to 2 Al; I to 1 Al (×2)", "bonds_to_the_slab_Å": {"Al1–Ta(s)": [2.68], "Al1–Al(s)": [2.93, 2.93, 3.0, 3.0], "I2–Al(s)": [3.08, 3.11], "I3–Al(s)": [2.92], "I4–Al(s)": [2.93]}, "own_bonds_Å": {"Al1–I2": 2.74, "Al1–I3": 2.71, "Al1–I4": 2.71}, "bader_charge_e": -0.92, "bader_charges_e": {"Al1": 1.16, "I2": -0.68, "I3": -0.7, "I4": -0.7}, "work_function_eV": {"clean": 4.01, "with_it": 4.33}, "d_band_centre_of_the_bonded_atoms_when_clean_eV": 0.47, "largest_move_of_a_slab_atom_Å": 0.08, "wavenumbers_cm-1": "16 24 30 53 56 72 74 82 97 221 258 287", "poses_and_their_eV_above_it_on_the_structures_mesh": [["Al to 4 Al and 1 Ta; I to 2 Al; I to 1 Al (×2)", 0.0], ["Al to 4 Al and 1 Ta; I to 1 Al (×2); I to 2 Al", 0.0]], "structure_Å": "Al1 0.00 0.00 1.47; I2 -0.02 -2.41 2.77; I3 -1.96 1.33 2.80; I4 1.97 1.31 2.80; Ta(s) 0.00 -0.04 -1.21; Al(s) 1.41 -2.22 0.01; Al(s) -1.39 2.15 0.05; Al(s) -1.40 -2.22 0.02; Al(s) 1.40 2.15 0.05"}, "run_times": ["a search for a fragment's poses with the learned potential PET-MAD (88 atoms): 657 s on 16 vCPUs (AMD EPYC).", "relaxations with a learned potential, and not DFT (88 atoms): 24 s on one shared H100.", "rev-vdW-DF2 relaxation of a slab, 3 runs (84 to 88 atoms): 35 to 193 s each on 16 vCPUs (AMD EPYC, Intel Xeon).", "rev-vdW-DF2 single point on a slab, with a search for lower electronic states, 3 runs (84 to 88 atoms): 18 to 240 s each on 16 vCPUs (AMD EPYC).", "r²SCAN+rVV10 single point on a slab, with a search for lower electronic states, 2 runs (84 to 88 atoms): 118 to 126 s each on 16 vCPUs (AMD EPYC).", "optB88-vdW single point on a slab, with a search for lower electronic states, 2 runs (84 to 88 atoms): 29 to 45 s each on 16 vCPUs (AMD EPYC).", "RPBE single point on a slab, with a search for lower electronic states, 2 runs (84 to 88 atoms): 28 to 83 s each on 16 vCPUs (AMD EPYC, Intel Xeon).", "rev-vdW-DF2 force constants of an adsorbate by finite differences in the DFT code (88 atoms): 238 s on 16 vCPUs (AMD EPYC)."]}